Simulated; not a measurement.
{"formula": "AgMg2GaTe4", "space_group": "I-42m", "property": "point defect", "of": {"defect": "Li on Mg's site"}, "method": {"name": "HSE06 supercell at one k-point, with the atoms held where r²SCAN+rVV10 left them after a search in PBEsol, and corrected for its size", "program": "VASP 6.6.1, with our DFT code for the band gap and the permittivities, and pydefect 0.10.1 for the correction", "known_error": "Only two deep acceptors' levels were checked, which were 0.06 and 0.13 eV deeper than measured; it binds localised holes less deeply than our study in r²SCAN, by up to 2 eV in the widest gaps."}, "notes": ["Charges from +1 to −1 were calculated, in a supercell of 48 atoms whose images lie 11.9 Å apart. There, at one mean-value k-point, away from Γ, VASP relaxed eight defect structures with PBEsol, and then, with r²SCAN+rVV10, the best at each charge that the defect held. A relaxation stops, often at its first step in the second functional, once it is predicted to gain under 4 meV more in the first or 8 meV in the second, and that gain is counted. One that runs out of steps may have up to 50 meV left. The size correction (after Kumagai and Oba) uses a static permittivity of 8.9.", "Only the nearest neighbours are listed, so longer bonds may be left out.", "The remaining notes are on the crystal's structure and ground state.", "r²SCAN+rVV10 puts Cu's and Ag's filled d levels too high, so such a compound's gap is typically 0.6 to 1.1 eV too narrow, and can close.", "With spin–orbit coupling a gap in r²SCAN+rVV10 is usually too narrow, so it needn't be nearer the real one than the gap without."], "caution": "Some of these results are doubtful; see the notes after them.", "values": {"host_band_gap_eV": 2.18, "stable_charges": [0, -1], "further_charges_may_be_stable": true, "transition_levels": [{"charges": "0/-1", "above_valence_band_eV": null, "below_conduction_band_eV": null}]}, "structure": {"cell": {"a": 6.403, "c": 12.398}, "sites": [["Ag", "2a", 0, 0, 0], ["Mg", "4d", 0, 0.5, 0.25], ["Ga", "2b", 0, 0, 0.5], ["Te", "8i", 0.2383, 0.2383, 0.3792]], "relaxed_in": "r²SCAN+rVV10", "starting_structure": "a calculated one from the Alexandria database"}, "ground_state": {"method": "r²SCAN+rVV10", "program": "our DFT code", "energy_above_hull_meV_per_atom": 15, "magnetic_order": "none"}, "notes_on_the_results": {"notes": ["VASP then ran HSE06 on three of the defect's structures and on the perfect cell, with the atoms held. Those are the states that were stable in r²SCAN or might become so, and the hybrid hasn't tested any other charge. The valence-band top is the perfect cell's highest level, moved by r²SCAN's step from its k-point to the true top, and the gap of 2.2 eV is HSE06's by our DFT code. These values leave out spin–orbit coupling, which narrows the ground state's gap by 0.20 eV.", "As the Fermi level rises through the gap, the defect's charge goes from 0 to −1. (0/−1) isn't settled: at a charge of 0, the study in r²SCAN, with self-interaction taken out, traps its hole, and the hybrid binds it less than that study does, and by under 0.6 eV if at all, on a structure from that study. It isn't known whether the defect can turn positive.", "Counting from the valence-band top, the study from r²SCAN+rVV10's energies, in the same gap, has (0/−1) at 0.34 eV. That study's energy at a charge of 0 isn't plain r²SCAN's, whose self-interaction tends to spread a carrier. The trapped hole's energy is taken from its orbital, as calculated in the same structure without that carrier.", "At a charge of −1, it has 4 Te at 2.69 Å, where Mg had 4 Te at 2.78 Å.", "With self-interaction taken out, the study in r²SCAN traps a hole 0.34 eV from the valence-band top, at a charge of 0. Methods can differ by half an eV or more on such a carrier, even on one structure.", "These further numbers aren't settled. A state at a charge of 0 isn't counted, since a carrier is bound less than in r²SCAN with its self-interaction taken out. If it is counted, then by HSE06's own states, at 0 and −1, (0/−1) lies 0.15 eV above the valence-band top. At a charge of 0 another structure lies 0.04 eV lower, but there a carrier has a wide orbital, which in so small a cell gains too much by exchange with itself.", "No starting structure put a second hole into the first one's distortion, so a state with two may lie lower than any here, which would deepen its level or add one."]}, "run_times": {"this_property": ["Our DFT code, r²SCAN single point, 2 runs (8 atoms): 10 s (36 k-points) and 12 s (147 k-points) on 4 vCPUs (AMD EPYC).", "Our DFT code, r²SCAN single point with band energies, 3 runs (8 atoms): from 8 s (36 k-points, bands at 3 k-points) to 14 s (36 k-points, bands at 39 k-points) on 4 vCPUs (AMD EPYC), summing to 35 s.", "Our DFT code, HSE06 single point with band energies (8 atoms, 75 k-points, bands at 2 k-points): 93 s on 16 vCPUs (AMD EPYC).", "Our DFT code, r²SCAN DFPT Γ-point phonons, permittivity and Born charges with their ground state (8 atoms, 75 k-points, 7×7×7 k-mesh for the density and further k-points of its own for the field's response): 78 s on 16 vCPUs (AMD EPYC).", "pydefect, finite-size charge corrections, 11 runs: 2 to 3 s each on 4 vCPUs, summing to 23 s.", "Its runs, timed or not, include those on the perfect crystal, and the semilocal search for the defect's structures."]}}